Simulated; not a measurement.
{"formula": "BiHgO2Cl", "space_group": "P2_1/m", "property": "relaxed structure and formation energy", "method": {"name": "r²SCAN+rVV10", "program": "dft", "known_error": "On layered crystals in our tests, it missed measured formation enthalpies by 0.08 eV per atom and volumes by 1.9% on average. Its competing phases and elements may have used any of our builds. Put on one zero, their energies agreed within 0.13 meV per atom in nine of ten, but about one magnetic run in fifty ended in another state."}, "notes": ["The values with spin–orbit coupling rest on a further run, with no atom moved. All the others leave it out. In our tests on four compounds of Pb, formation energies lay 0.12 eV per atom below measured enthalpies on average without the coupling, and 0.03 below with it.", "The hull is built from a list of measured and predicted phases of these elements, in the same method. Most of those were relaxed by a learned potential and then loosely by DFT, which in a few left the potential's cell as it was.", "Without spin–orbit coupling, which lowers free atoms of Tl, Pb, Bi and Po, the cohesive energy is too high.", "A label such as O1 counts that element's sites, in the structure's order.", "Our list of phases has no other structure of this formula, so none was compared.", "Without spin–orbit coupling, a wide gap in r²SCAN+rVV10 of an oxide of Bi is typically within about 10% of the measured edge of absorption."], "structure": {"cell": {"a": 6.137, "b": 4.202, "c": 7.578, "beta": 100.66}, "sites": [["Bi", "2e", 0.1889, 0.25, 0.4079], ["Hg", "2e", 0.1742, 0.25, 0.9137], ["O", "2e", 0.9436, 0.25, 0.582], ["O", "2e", 0.9877, 0.25, 0.1482], ["Cl", "2e", 0.5387, 0.25, 0.8082]], "relaxed_in": "r²SCAN+rVV10", "before_relaxation": {"source": "a calculated one, made by putting other elements into a structure from the Materials Project or the Crystallography Open Database and relaxing it with the learned potential PET-OMat", "space_group": "P2_1/m", "cell": {"a": 6.537, "b": 4.363, "c": 7.651, "beta": 96.86}, "sites": [["Bi", "2e", 0.1732, 0.25, 0.4013], ["Hg", "2e", 0.1827, 0.25, 0.9265], ["O", "2e", 0.9341, 0.25, 0.5768], ["O", "2e", 0.9939, 0.25, 0.143], ["Cl", "2e", 0.4911, 0.25, 0.7786]]}}, "values": {"formation_energy_eV_per_atom": -1.048, "energy_above_hull_meV_per_atom": 34, "cohesive_energy_eV_per_atom": 3.11, "band_gap_eV": 2.38, "gap_is_direct": false, "least_direct_gap_eV": 2.46, "density_g_per_cm3": 8.25, "volume_Å3_per_atom": 19.21, "magnetic_order": "none", "formation_energy_with_spin_orbit_eV_per_atom": -0.96, "band_gap_with_spin_orbit_eV": 2.34, "least_direct_gap_with_spin_orbit_eV": 2.42, "dimensions_of_bonding": 2, "is_polar": false, "nearest_neighbours_Å": {"Bi–O": 2.12, "Hg–O": 2.29, "Hg–Cl": 2.51}, "neighbours": {"Bi": "4 O (1 at 2.12, 1 at 2.18 and 2 at 2.26 Å) and 3 Cl (2 at 3.30 and 1 at 3.38 Å)", "Hg": "4 O (1 at 2.29, 2 at 2.33 and 1 at 2.65 Å) and 1 Cl at 2.51 Å", "O1": "3 Bi (1 at 2.18 and 2 at 2.26 Å) and 1 Hg at 2.65 Å", "O2": "1 Bi at 2.12 Å and 3 Hg (1 at 2.29 and 2 at 2.33 Å)", "Cl": "1 Hg at 2.51 Å and 3 Bi (2 at 3.30 and 1 at 3.38 Å)"}, "shortest_distances_of_other_pairs_Å": {"Hg–Hg": 3.43, "Bi–Bi": 3.6, "Bi–Hg": 3.65}, "lowest_mixture_of_other_formulas": [{"formula": "BiOCl", "space_group": "P4/nmm", "share_of_atoms": 0.6, "formation_energy_eV_per_atom": -1.504, "structure_is_from": "the Materials Project"}, {"formula": "HgO", "space_group": "Pnma", "share_of_atoms": 0.4, "formation_energy_eV_per_atom": -0.448, "structure_is_from": "the Materials Project"}], "energy_above_that_mixture_meV_per_atom": 34}, "notes_on_the_results": {"notes": ["DFT reaches this structure both by itself and after a learned potential has taken the relaxation's first steps. No distortion of lower symmetry was looked for, except any that an order of spins or orbitals brings, so the crystal may be unstable against one.", "Through its 4 O and 3 Cl, Bi shares edges with 6 Bi and 3 Hg, and corners with 3 Hg. Through its 4 O and 1 Cl, Hg shares edges with 3 Bi and 2 Hg, and corners with 3 Bi and 2 Hg (Hg–O–Hg 128°).", "The strongest bonds, judged by their lengths, form layers, and the shortest contact between those is Hg–Cl at 3.25 Å. The longer bonds between the layers would make it count as three-dimensional if all were about 0.1 Å shorter, so calling it layered says little about how firmly the layers hold.", "The formation energy is relative to rhombohedral Bi, solid Hg, O₂ molecules and Cl₂ molecules.", "No moments survive from a start with parallel spins.", "The band gap is indirect, from a point near k = (0.45, 0, 0.25) to the zone-boundary point k = (0, 0, 0.5). The least direct gap lies at the zone-boundary point k = (0, 0, 0.5). Here k is in the reciprocal axes of the conventional cell."]}, "run_times": {"relaxation_and_ground_state": ["r²SCAN+rVV10 single point, 3 runs (10 atoms): from 7 s (36 k-points) to 21 s (48 k-points, spin-polarised) on 4 vCPUs (Intel Xeon), summing to 44 s.", "r²SCAN+rVV10 relaxation, 2 runs (10 atoms): 10 s (48 k-points, 9 steps) and 23 s (180 k-points, 2 steps) on 16 vCPUs (Intel Xeon).", "r²SCAN+rVV10 relaxation, 2 runs (10 atoms): 18 s (36 k-points, 6 steps) and 23 s (32 k-points, 8 steps) on 4 vCPUs (Intel Xeon).", "r²SCAN+rVV10 single point with band energies (10 atoms, 48 k-points, bands at 122 k-points): 12 s on 16 vCPUs (Intel Xeon).", "r²SCAN+rVV10 single point with band energies (10 atoms, 48 k-points, bands at 57 k-points): 14 s on 4 vCPUs (Intel Xeon).", "r²SCAN+rVV10+SOC single point with band energies (10 atoms, 36 k-points, bands at 12 k-points): 14 s on 16 vCPUs (Intel Xeon).", "Together these used 22 vCPU-minutes."]}}